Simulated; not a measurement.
{"formula": "Tl3CrSb2Se6", "space_group": "C2/m", "property": "Bader charges", "method": {"name": "r²SCAN+rVV10, with Bader's analysis of the density", "program": "our DFT code", "known_error": "In our tests on over 100 crystals, our DFT code's and VASP's mean charges of an element differed by 0.01 e in the median, and by about 0.3 e at most, in perchlorates, where our DFT code's match a calculation with all the electrons."}, "notes": ["A Bader charge is not an oxidation state: in a salt it's usually smaller, and in an alloy it also counts how the atoms share the space.", "Our own script averages the atoms' charges, and gives any maximum of the density on a bond between two like atoms of a non-metal or metalloid to those atoms.", "The values leave out spin–orbit coupling.", "The remaining notes are on the crystal's structure and ground state.", "r²SCAN+rVV10 can choose the wrong magnetic order, or give one to a crystal that really has none."], "caution": "The crystal's structure or ground state is in some doubt; see the notes after the results.", "structure": {"cell": {"a": 6.983, "b": 12.028, "c": 7.899, "beta": 106.85}, "sites": [["Tl", "2a", 0, 0, 0], ["Tl", "4g", 0, 0.324, 0], ["Cr", "2d", 0, 0.5, 0.5], ["Sb", "4h", 0, 0.1666, 0.5], ["Se", "4i", 0.266, 0, 0.7067], ["Se", "8j", 0.216, 0.3481, 0.6969]], "relaxed_in": "r²SCAN+rVV10", "starting_structure": "a calculated one from the Alexandria database"}, "values": {"mean_charges_e": {"Tl": 0.53, "Cr": 1.27, "Sb": 1.03, "Se": -0.82}, "mean_basin_volumes_Å3": {"Tl": 29.6, "Cr": 11.3, "Sb": 22.0, "Se": 28.9}}, "ground_state": {"method": "r²SCAN+rVV10", "program": "our DFT code", "energy_above_hull_meV_per_atom": 20, "magnetic_order": "ferromagnetic", "kind_of_order_is_decided_in_this_method": false}, "notes_on_the_results": {"notes": ["The remaining notes are on the crystal's structure and ground state.", "The magnetic order is undecided, since the lowest states are too close to rank with confidence.", "The gap depends on the order: in r²SCAN+rVV10 and on the same k-points, another state, with opposed spins and no net moment, has a gap that is 0.47 eV wider.", "Calculated moments can open a gap as narrow as this crystal's in one that is really a metal, as r²SCAN's do in TaSe₂, though a real gap may also be wider."]}, "run_times": {"this_property": ["Our DFT code, r²SCAN+rVV10 single point with Bader charges (12 atoms, 160 k-points, spin-polarised): 58 s on 16 vCPUs (Intel Xeon)."]}}